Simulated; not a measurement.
{"film": "amorphous In–Ga–Zn oxide (In:Ga:Zn = 1:3:6)", "defect": "an oxygen vacancy", "method": "Plane-wave PAW DFT in VASP 6.6.1, with the potentials In_d, Ga_d_GW, Zn, O and H, at 450 eV, in a periodic amorphous cell of about 72 metal atoms, made self-consistent at the one k-point (¼, ¼, ¼). Each run begins with a rough one in PBEsol, which in a charged cell gives a BRMIX warning, as it starts from neutral atoms. Every run is a single point at a structure that r²SCAN relaxed in our DFT code, in a cell that a learned potential had quenched. A defect's structure is a minimum from a search about one site. It needn't be the lowest there, nor its charge the stable one. The cell has one defect for about 100 O, and a uniform background cancels any charge. Its O are matched to the perfect film's by the least movement, which also names any vacant site, and a distance from the defect is from the nearest of that site and its H. r²SCAN and LAK are meta-GGAs, and HSE06 is a screened hybrid. A quadrupole coupling, as NMR sees it, is C_Q = eQV_zz/h, where V_zz is the largest principal value in size of the electric field gradient at the nucleus, with the atoms at rest and no spin. η is that tensor's asymmetry, from 0 to 1, and near 1 the sign of C_Q means little. Q is 2.85783 for ²H, −25.58 for ¹⁷O, 772 for ¹¹⁵In, 107 for ⁷¹Ga and 122 for ⁶⁷Zn, in mb (Pyykkö, Mol. Phys. 116, 1328, 2018), the last good to 8%. The cores are frozen, so their polarisation is left out. The atoms described are any H, any hydroxyl's O, the nearest metal to any H on metal and, where electrons are trapped, the nearby metal or pair of metals whose spheres gain most s electrons in r²SCAN. Beside an H, those must also match the metals that hold the electrons in our DFT code. If that leaves no O or no metal, the most changed one is added, which is that within 4 Å whose 1s level the defect moves most, up or down. In, Ga and Zn count as bonded to O within 2.65, 2.35 and 2.5 Å, and to H within 2.45, 2.2 and 2.25, and H to O within 1.3.", "film's_making": "The film is modelled by 8 cubic, periodic and stoichiometric cells of 154 atoms, with no surface and no hydrogen of their own. A learned potential cooled each from a melt, at 10 K/ps from 1,900 to 700 K, at no pressure. r²SCAN relaxed the cells to zero pressure, though a cube keeps a shear stress of about 1 GPa, and aged them: it put a vacancy (neutral, and +2) or a proton at each O, or a hydride beside each metal atom, relaxed, undid that and relaxed again, and kept any form that was over 0.04 eV lower with no O–O or metal–metal bond. A wider search can still find lower ones. A sputtered or ALD film isn't made so, and its structure may differ.", "known_errors": "Against PySCF's r²SCAN with all electrons in 11 small molecules, the gradients at In, Ga and Zn were on average 10 to 12% too small with the usual potentials, and 2 to 4% with semicore ones, which free the next s and p shells. With either they were about 4% too small at O, and 3% too large at H. In four cells of amorphous InGaZnO₄, semicore potentials raised In's by 10%, Ga's by 9% and Zn's by 4%. No value here is corrected for that. In five defects' cells with the usual potentials, a cutoff of 600 eV or four k-points moved an element's in r²SCAN by under 1% on average. No larger cell was tried, and no second code has repeated a film.", "lab_check": "Against seven measured couplings of Zn, Ga and O in crystalline oxides and hydroxides, r²SCAN's median miss was 20%, which misses our bar of 15%, LAK's 20% and HSE06's 18%. r²SCAN's were 20 to 26% too small at three Ga, 43% at the one Zn, and up to 17% too large at three O. With semicore potentials, which we tried afterwards, its median miss was 18%. We found none at In or H, or in a film.", "series": "Quadrupole couplings: oxygen vacancies in amorphous In–Ga–Zn oxide (In:Ga:Zn = 1:3:6)", "cell": {"name": "cell 4, site 108, from a later search", "atoms_with_no_defect": "In7 Ga21 Zn42 O84", "side_Å": 12.47, "film's_density_g/cm³": 5.44}, "charge": "+2", "metals_about_the_vacant_site_in_the_perfect_film": "InZn2", "atoms_within_4_Å_of_the_defect_or_described_below,_by_their_numbers_in_this_cell,_xyz_in_Å": "the vacant site: 0.00 0.00 0.00; O 122: -1.48 0.63 0.85; In 0: -1.06 1.63 -0.86; Zn 29: 1.72 1.20 1.00; O 103: 2.66 0.16 -0.26; O 104: 0.58 2.63 0.35; O 107: -1.95 -0.23 -2.15; Zn 57: 2.20 -1.16 -1.64; O 102: 0.54 -1.84 -2.61; Ga 20: -1.29 -1.98 -2.29; Zn 32: -3.25 -0.03 1.02; Zn 65: -1.74 1.41 2.67; O 126: -0.82 1.96 -2.94; O 83: 2.22 1.03 2.77; O 73: -2.34 -2.92 -1.10; O 71: 2.62 -2.82 -0.76", "about_this_form": ["The perfect film here is a lower form of the cell, to which the search for this defect led."], "nuclei": [{"nucleus": "¹⁷O of atom 103", "is": "the most changed O within 4 Å", "neighbours_(and_how_many_O_each_metal_has)": "Zn at 1.90 Å (3 O), Zn at 1.96 Å (4 O), Zn at 1.97 Å (4 O), Zn at 2.00 Å (4 O)", "from_the_defect_Å": 2.68, "in_the_perfect_film": "Zn at 1.90 Å (5 O), Zn at 1.91 Å (4 O), Zn at 1.97 Å (4 O), Zn at 2.02 Å (4 O)", "moved_from_there_Å": 0.13, "in_the_perfect_film_in_r²SCAN": {"C_Q_MHz": -1.7, "η": 0.94}, "C_Q_MHz": {"r²SCAN": 2.04, "LAK": 1.9, "HSE06": 2.06}, "η": {"r²SCAN": 0.91, "LAK": 0.83, "HSE06": 0.99}}, {"nucleus": "⁶⁷Zn of atom 29", "is": "the most changed metal within 4 Å", "neighbours": "O at 1.85, 1.90 and 1.93 Å; nearest metal Ga at 3.18 Å", "from_the_defect_Å": 2.32, "in_the_perfect_film": "O at 1.88, 1.97, 1.99 and 2.02 Å; nearest metal Zn at 2.75 Å", "moved_from_there_Å": 0.35, "in_the_perfect_film_in_r²SCAN": {"C_Q_MHz": 25.4, "η": 0.75}, "C_Q_MHz": {"r²SCAN": 56.2, "LAK": 57.1, "HSE06": 56.6}, "η": {"r²SCAN": 0.17, "LAK": 0.17, "HSE06": 0.19}}], "other_atoms_within_4_Å": {"columns": "the atom (and its neighbours), its distance from the defect in Å, C_Q in MHz in the perfect film in r²SCAN, the same here in r²SCAN, LAK and HSE06, and η here in r²SCAN", "rows": ["O 122 (InZn2, was InZn3) 1.82 1.65 -4.68 -4.31 -4.94 0.61", "In 0 (5 O, was 6 O) 2.12 309 -354 -350 -380 0.48", "O 104 (InGaZn2) 2.71 -1.95 -2.20 -2.15 -2.29 0.94", "O 107 (InGa2Zn) 2.91 3.01 2.11 2.05 2.17 0.56", "Zn 57 (4 O) 2.98 34.3 15.6 15.8 16.2 0.72", "O 102 (In2GaZn) 3.23 -2.76 -3.85 -3.64 -3.95 0.24", "Ga 20 (4 O) 3.29 -13.4 -13.7 -13.8 -14.5 0.45", "Zn 32 (4 O) 3.41 40.9 35.4 35.8 35.9 0.28", "Zn 65 (4 O, was 5 O) 3.48 22.3 15.8 15.9 16.1 0.52", "O 126 (InGaZn) 3.63 -4.28 -4.39 -4.28 -4.53 0.91", "O 83 (GaZn2) 3.70 6.23 6.56 6.12 6.72 0.28", "O 73 (GaZn3) 3.90 -3.21 -3.49 -3.30 -3.61 0.34", "O 71 (InZn2, was InZn3) 3.92 4.06 4.85 4.31 5.13 0.75"]}, "run_times": ["r²SCAN ground state, with core levels and field gradients, in VASP, 2 runs (153 to 154 atoms): 661 to 873 s each on 16 vCPUs (AMD EPYC).", "LAK ground state, with core levels and field gradients, in VASP (153 atoms): 559 s on 16 vCPUs (Intel Xeon).", "HSE06 ground state, with core levels and field gradients, in VASP (153 atoms): 3,127 s on 16 vCPUs (AMD EPYC)."]}